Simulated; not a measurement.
{"formula": "Sc6AgZn3", "space_group": "P2_1/m", "property": "relaxed structure and formation energy", "method": {"name": "r²SCAN", "program": "dft", "known_error": "On alloys and other crystals with few anions or none in our tests, it missed measured formation enthalpies by 0.05 eV per atom and volumes by 1.5% on average. Its competing phases and elements may have used any of our builds. Put on one zero, their energies agreed within 0.13 meV per atom in nine of ten, but about one magnetic run in fifty ended in another state."}, "notes": ["A learned potential took the relaxation's first steps, and DFT finished it. No distortion of lower symmetry was looked for, except any that an order of spins or orbitals brings, so the crystal may be unstable against one.", "The hull is built from a list of measured and predicted phases of these elements, in the same method. Most of those were relaxed by a learned potential and then loosely by DFT, which in a few left the potential's cell as it was.", "In our tests the cohesive energies of 22 transition metals missed by 0.4 eV per atom on average, and a compound carries its elements' errors in proportion.", "The states at the Fermi level are averaged over about 0.1 eV.", "A label such as Sc1 counts that element's sites, in the structure's order.", "The formation energy is relative to hcp Sc (ferromagnetic in r²SCAN, unlike the real metal; the moments lower that metal by about 40 meV per Sc atom), fcc Ag and hcp Zn.", "Our list of phases has no other structure of this formula, so none was compared."], "values": {"formation_energy_eV_per_atom": -0.249, "energy_above_hull_meV_per_atom": 64, "cohesive_energy_eV_per_atom": 3.39, "band_gap_eV": 0.0, "states_at_fermi_level_per_eV_per_atom": 0.81, "unenhanced_sommerfeld_coefficient_mJ_per_K2_per_mol_of_atoms": 1.91, "density_g_per_cm3": 4.75, "volume_Å3_per_atom": 20.06, "magnetic_order": "none", "dimensions_of_bonding": 3, "is_polar": false, "nearest_neighbours_Å": {"Sc–Ag": 2.72, "Sc–Zn": 2.73, "Sc–Sc": 2.94}, "neighbours": {"Sc1": "7 Zn at 2.82 to 3.22 Å and 7 Sc at 3.14 to 3.69 Å", "Sc2": "4 Zn (1 at 2.81, 1 at 2.97 and 2 at 3.00 Å), 3 Ag (2 at 2.93 and 1 at 3.30 Å) and 7 Sc at 3.26 to 3.40 Å", "Sc3": "8 Sc at 2.94 to 3.32 Å, 4 Zn (2 at 3.02, 1 at 3.06 and 1 at 3.50 Å) and 2 Ag at 3.47 Å", "Sc4": "1 Ag at 2.72 Å, 4 Zn (1 at 2.73, 2 at 2.81 and 1 at 3.37 Å) and 6 Sc at 2.94 to 3.27 Å", "Sc5": "4 Zn (1 at 2.90, 2 at 2.99 and 1 at 3.53 Å), 3 Ag (2 at 2.92 and 1 at 2.99 Å) and 7 Sc at 3.27 to 3.40 Å", "Sc6": "1 Ag at 2.78 Å, 5 Zn at 2.78 to 3.00 Å and 7 Sc (5 at 3.16 to 3.29 and 2 at 3.69 Å)", "Ag": "10 Sc at 2.72 to 3.47 Å", "Zn1": "8 Sc at 2.73 to 3.22 Å and 2 Zn at 3.12 Å", "Zn2": "11 Sc at 2.81 to 3.53 Å and 1 Zn at 3.36 Å", "Zn3": "9 Sc (8 at 2.78 to 3.00 and 1 at 3.50 Å) and 2 Zn at 3.12 Å"}, "shortest_distances_of_other_pairs_Å": {"Ag–Zn": 3.53, "Ag–Ag": 3.78}, "lowest_mixture_of_other_formulas": [{"formula": "Sc2Zn", "space_group": "Pnma", "share_of_atoms": 0.6, "formation_energy_eV_per_atom": -0.295, "structure_is_from": "OQMD"}, {"formula": "Sc3Ag2Zn", "space_group": "P4/mmm", "share_of_atoms": 0.2, "formation_energy_eV_per_atom": -0.315, "structure_is_from": "Alexandria"}, {"formula": "Sc3AgZn2", "space_group": "P4/mmm", "share_of_atoms": 0.2, "formation_energy_eV_per_atom": -0.363, "structure_is_from": "Alexandria"}], "energy_above_that_mixture_meV_per_atom": 64}, "structure": {"cell": {"a": 8.483, "b": 4.724, "c": 10.532, "beta": 108.04}, "sites": [["Sc", "2e", 0.0262, 0.25, 0.4032], ["Sc", "2e", 0.2445, 0.25, 0.0044], ["Sc", "2e", 0.3732, 0.25, 0.3363], ["Sc", "2e", 0.3795, 0.25, 0.617], ["Sc", "2e", 0.6548, 0.25, 0.1791], ["Sc", "2e", 0.8532, 0.25, 0.8196], ["Ag", "2e", 0.5575, 0.25, 0.8813], ["Zn", "2e", 0.1248, 0.25, 0.7237], ["Zn", "2e", 0.7282, 0.25, 0.5278], ["Zn", "2e", 0.9663, 0.25, 0.1191]], "relaxed_in": "r²SCAN", "before_relaxation": {"source": "a calculated one from the Alexandria database", "space_group": "P2_1/m", "cell": {"a": 8.47, "b": 4.778, "c": 10.51, "beta": 107.91}, "sites": [["Sc", "2e", 0.0345, 0.25, 0.4069], ["Sc", "2e", 0.2435, 0.25, 0.0028], ["Sc", "2e", 0.3707, 0.25, 0.3359], ["Sc", "2e", 0.3898, 0.25, 0.6196], ["Sc", "2e", 0.6638, 0.25, 0.1914], ["Sc", "2e", 0.8504, 0.25, 0.8213], ["Ag", "2e", 0.5514, 0.25, 0.8939], ["Zn", "2e", 0.1194, 0.25, 0.718], ["Zn", "2e", 0.7265, 0.25, 0.5249], ["Zn", "2e", 0.9687, 0.25, 0.1192]]}}, "notes_on_the_results": {"notes": ["No lower state came from starting with parallel or opposed spins. The first, coarse run had moments, which died in the relaxation."]}, "run_times": {"relaxation_and_ground_state": ["The learned potential PET-MAD, first guess at the structure, which DFT may not use (20 atoms): 15 s on 4 vCPUs (AMD EPYC).", "r²SCAN single point (20 atoms, 24 k-points, spin-polarised): 70 s on 4 vCPUs (Intel Xeon).", "r²SCAN single point, 12 runs: from 8 s (20 atoms, 100 k-points, light settings) to 76 s (20 atoms, 96 k-points, spin-polarised, light settings) on 16 vCPUs, summing to 6.9 min.", "r²SCAN relaxation, 2 runs (20 atoms, 96 k-points, spin-polarised, 8 steps): 2.5 to 3.0 min each on 16 vCPUs (Intel Xeon).", "r²SCAN single point with band energies (20 atoms, 120 k-points, bands at 191 k-points): 45 s on 16 vCPUs (Intel Xeon).", "Together these used 3.6 vCPU-hours."]}}